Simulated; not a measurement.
{"formula": "YbMn4Al8", "space_group": "I4/mmm", "property": "surface energy and work function", "of": {"face": "(1 0 1)", "terminations": ["half a plane of Al, with Al at 0.28 Å and Mn2Al2 at 0.98 Å beneath it as cut", "half a plane of Al, with YbMn2Al2 at 1.23 Å beneath it as cut"]}, "method": {"name": "r²SCAN on a slab", "program": "dft", "known_error": "In our r²SCAN tests on four faces of Fe and Ni, work functions were 0.25 to 1.0 eV too low, and Fe's mean surface energy matched measurement; other magnets' are untested."}, "notes": ["The slab was started in the crystal's magnetic order, and no other was tried at the face.", "The surface stress is rough: in our test on one face of a metal, it went from 0.8 to 1.9 N/m with the mesh and the thickness.", "The moments are sizes, for each element's outermost atoms, however deep those lie. Each is within a sphere whose radius is about 0.4 of its atom's shortest bond, so a change in that bond at the face changes the value by that alone.", "The cut leaves half of one plane on each side, and a face that ends in a whole plane can have very different values.", "The cut breaks 22.0 Al–Al (2.76 to 3.23 Å), 17.6 Mn–Al (2.57 to 2.69 Å), 11.0 Yb–Al (3.04 to 3.22 Å), 4.4 Mn–Mn (2.54 Å) and 4.4 Yb–Mn (3.39 Å) bonds per nm², for the two new faces together.", "The slab's two sides differ, so its energy and stress are their means, and any pair of numbers is in the order of the terminations.", "The slab is bare and stoichiometric. A learned potential (PET-OMat) chose its cut and starting positions, from which r²SCAN relaxed it, with its middle held. A reconstruction may have been missed, and no other thickness was tried.", "The values leave out spin–orbit coupling.", "The remaining notes are on the crystal's structure and ground state.", "r²SCAN binds trivalent Yb too weakly, by about 0.6 eV for each Yb atom beyond its usual error, and divalent YbCl₂ by 0.4, in our tests against measurement. It also puts Yb's filled 4f levels too high, which narrows the gap of a compound of divalent Yb or closes it.", "r²SCAN can give a metal moments that are too large, or that the real one lacks, and can choose the wrong order."], "caution": "The crystal's structure or ground state is in some doubt; see the notes after the results.", "values": {"mean_surface_energy_J_per_m2": 1.57, "work_function_eV": [4.29, 3.96], "mean_tensile_surface_stress_averaged_over_directions_N_per_m": 0.0, "outer_atoms_move_out_from_slab_middle_A": [{"Al": -0.13}, {"Al": -0.03}], "moment_within_spheres_of_topmost_atoms_μB": [{"Mn": {"least": 3.18, "greatest": 3.59}}, {"Mn": {"least": 3.64, "greatest": 3.96}}], "their_moment_within_spheres_in_the_crystal_μB": [{"Mn": 2.78}, {"Mn": 2.78}]}, "structure": {"cell": {"a": 8.892, "c": 5.09}, "sites": [["Yb", "2a", 0, 0, 0], ["Mn", "8f", 0.25, 0.25, 0.25], ["Al", "8i", 0.3414, 0, 0], ["Al", "8j", 0.2789, 0.5, 0]], "relaxed_in": "r²SCAN", "starting_structure": "a calculated one from the Materials Project", "slab": {"atoms": 78, "thickness_A": 13.3, "surface_cell": {"a": 8.89, "b": 10.25, "gamma": 90.0}}}, "ground_state": {"method": "r²SCAN", "program": "dft", "energy_above_hull_meV_per_atom": 1, "magnetic_order": "antiferromagnetic"}, "notes_on_the_results": {"notes": ["Another cut of this face gives 1.59 J/m², as the mean of its two sides.", "The remaining notes are on the crystal's structure and ground state.", "A non-collinear magnetic order, of which none was calculated, is likely to be lower.", "Against the structure on which the magnetic orders were first compared, the lowest one's relaxation strains the crystal by up to 2.3%.", "Spin–orbit coupling takes the ground state's density of states at the Fermi level from 0.56 to 0.77 per eV per atom. So large a change may come from a sharp peak, and is then unreliable."]}, "run_times": {"this_property": ["The learned potential PET-OMat, first guess at the structure, which DFT may not use (26 atoms): 8 s on 4 vCPUs (AMD EPYC).", "The learned potential PET-OMat, screening and relaxations of candidate slabs, 4 runs: from 40 s (at most 96 atoms, 1 face) to 2.6 min (at most 168 atoms, 6 faces) on 16 vCPUs, summing to 6.1 min.", "r²SCAN relaxation in a fixed cell, 5 runs (spin-polarised, cell with vacuum, 5 steps): from 3.1 min (52 atoms, 24 k-points) to 9.0 min (52 atoms, 40 k-points) on 16 vCPUs (Intel Xeon), summing to 30 min.", "r²SCAN single point, 8 runs (spin-polarised): from 95 s (26 atoms, 605 k-points) to 16 min (78 atoms, 42 k-points, cell with vacuum) on 16 vCPUs (Intel Xeon), summing to 49 min.", "Together these used 22 vCPU-hours.", "These runs were for 5 cuts of its faces together."]}}